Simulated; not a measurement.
{"formula": "FeSb2F12", "space_group": "P-1", "property": "band gap", "method": {"name": "HSE06, without phonons or spin–orbit coupling, but for the values that name the coupling", "program": "dft", "known_error": "In our tests on 44 magnetic insulators of 3d metals, HSE06 missed the measured gap, mostly an edge of absorption, by 0.7 eV on average, and was usually too wide."}, "notes": ["Whether the gap is direct is judged in the zone of the magnetic cell, which is twice as large as the crystal's primitive cell and folds its bands.", "Excitations within a partly filled d shell can absorb light far below this gap.", "That is with the moments along c, and is only an estimate, since a magnet's band edges may be other states in the two methods.", "The remaining notes are on the crystal's structure and ground state.", "r²SCAN+U+rVV10 can choose the wrong magnetic order, or give one to a crystal that really has none."], "values": {"band_gap_eV": 2.91, "gap_type": "direct", "least_direct_gap_eV": 2.91, "band_gap_with_spin_orbit_eV": 2.91, "sizes_of_the_largest_moments_within_atomic_spheres_μB": {"Fe": 3.5}}, "structure": {"cell": {"a": 4.954, "b": 5.42, "c": 8.497, "alpha": 74.9, "beta": 90.57, "gamma": 63.67}, "sites": [["Fe", "1a", 0, 0, 0], ["Sb", "2i", 0.2622, 0.5118, 0.7313], ["F", "2i", 0.0329, 0.2579, 0.4511], ["F", "2i", 0.0056, 0.728, 0.8706], ["F", "2i", 0.0637, 0.2715, 0.7947], ["F", "2i", 0.4665, 0.7392, 0.0618], ["F", "2i", 0.464, 0.7404, 0.3708], ["F", "2i", 0.4546, 0.7427, 0.7151]], "relaxed_in": "r²SCAN+U+rVV10 (U = 2.5 eV on Fe)", "starting_structure": "a guess, made by putting other elements into another crystal's structure, and relaxing or resizing it with learned potentials"}, "ground_state": {"method": "r²SCAN+U+rVV10", "program": "dft", "energy_above_hull_meV_per_atom": 0, "band_gap_eV": 2.25, "band_gap_with_spin_orbit_eV": 2.25, "magnetic_order": "antiferromagnetic"}, "notes_on_the_results": {"notes": ["Spin–orbit coupling doesn't change the gap in r²SCAN+U+rVV10 on this structure, and so is taken not to change HSE06's."]}, "run_times": {"this_property": ["HSE06 single point with band energies (30 atoms, 24 k-points, bands at 4 k-points, spin-polarised): 2.5 min on 16 vCPUs (AMD EPYC)."]}}